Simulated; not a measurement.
{"formula": "Sr3ZnO4", "space_group": "Cmmm", "property": "refractive index and optical absorption", "method": {"name": "r²SCAN by independent particles, moved to HSE06's gap, without excitons, local fields, phonons or spin–orbit coupling", "program": "dft", "known_error": "In our tests on 54 crystals with direct gaps over 1.2 eV, it missed the refractive index measured below the gap by 3% on average, while Abbe numbers were about a quarter too high, and absorption near the edge was often only half the measured."}, "notes": ["The onsets share the error of HSE06's gap. In our tests on 31 oxides and halides of Zn, Cd, Ga, In, Ge, Sn or Sb, HSE06's gap was nearly always narrower than the measured one, by 0.55 eV on average.", "The remaining notes are on the crystal's structure and ground state.", "The gap in r²SCAN is typically 20 to 30% too narrow, by our tests."], "values": {"refractive_index_at_long_wavelengths": 1.92, "electronic_permittivity": 3.7, "refractive_index_at_589_nm": 1.97, "refractive_index_at_589_nm_by_polarisation": {"along a": 1.96, "along b": 1.96, "along c": 1.99}, "birefringence_at_long_wavelengths": 0.035, "birefringence_at_589_nm": 0.038, "abbe_number": 26, "onset_of_direct_absorption_at_1_per_μm_eV": 3.78, "onset_above_band_gap_eV": 0.27, "onset_of_direct_absorption_at_10_per_μm_eV": 4.71, "direct_absorption_at_589_nm_per_μm": 0, "efficiency_of_an_ideal_solar_cell_0.5_μm_thick_by_direct_absorption_percent": 0.6}, "structure": {"cell": {"a": 6.946, "b": 10.49, "c": 3.414}, "sites": [["Sr", "2a", 0, 0, 0], ["Sr", "4f", 0.25, 0.25, 0.5], ["Zn", "2b", 0.5, 0, 0], ["O", "4h", 0.2903, 0, 0.5], ["O", "4i", 0, 0.2312, 0]], "relaxed_in": "r²SCAN", "starting_structure": "a guess, made by putting other elements into a known structure and scaling its cell"}, "ground_state": {"method": "r²SCAN", "program": "dft", "energy_above_hull_meV_per_atom": 192, "magnetic_order": "none"}, "notes_on_the_results": {"notes": ["Every transition is moved up by 0.98 eV, which makes the least direct gap 3.51 eV, as in HSE06. That is also its band gap.", "The transition across r²SCAN's least direct gap, at Γ, is weak: its Kane energy 2|p|²/m is 0.36 eV, as a mean over polarisations (0.00 along a, 0.00 along b and 1.1 along c). The first transition at that point whose mean Kane energy is 1 eV or more lies 0.29 eV higher.", "Some polarisation reaches 1 per μm at 3.66 eV, and at 3.81 eV all of them do, a spread of 0.15 eV. By axis, it is first reached at 3.66 eV along a, 3.81 eV along b and 3.69 eV along c.", "Up to 11 eV, the mean ε₂, smoothed, has peaks of 3.1 at 6.2 eV and 4.1 at 8.4 eV."]}, "run_times": {"this_property": ["HSE06 single point with band energies (8 atoms, 105 k-points, bands at 3 k-points): 13 s on 16 vCPUs (AMD EPYC).", "r²SCAN single point with independent-particle optics, 2 runs (8 atoms, 120 k-points): 10 s (1 k-point for the optics, 29 empty bands) and 2.0 min (42 empty bands) on 4 vCPUs (AMD EPYC).", "Together these used 12 vCPU-minutes."]}}